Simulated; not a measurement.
{"formula": "C6H4FeN3O4S", "space_group": "P-1", "property": "Bader charges", "method": {"name": "r²SCAN+rVV10, with Bader's analysis of the density", "program": "our DFT code", "known_error": "In our tests on over 100 crystals, our DFT code's and VASP's mean charges of an element differed by 0.01 e in the median, and by about 0.3 e at most, in perchlorates, where our DFT code's match a calculation with all the electrons."}, "notes": ["Sites are numbered by element in the order of the structure's list, and are given only where an element's atoms differ by 0.05 e or more.", "A Bader charge is not an oxidation state: in a salt it's usually smaller, and in an alloy it also counts how the atoms share the space.", "Our own script averages the atoms' charges, and gives any maximum of the density on a bond between two like atoms of a non-metal or metalloid to those atoms.", "The remaining notes are on the crystal's structure and ground state.", "Without a U, the gap in r²SCAN+rVV10 of a compound with moments on an open d shell can be several times too narrow.", "r²SCAN+rVV10 can choose the wrong magnetic order, or give one to a crystal that really has none."], "values": {"mean_charges_e": {"Fe": 1.06, "C": 0.02, "O": -0.46, "N": 0.17, "H": 0.11, "S": -0.28}, "charges_of_unlike_sites_e": {"C1": 0.02, "C2": 0.0, "C3": -0.15, "C4": 0.03, "C5": 0.23, "C6": 0.0, "O1": -0.43, "O2": -0.49, "O3": -0.5, "O4": -0.43, "N1": 0.07, "N2": 0.06, "N3": 0.36, "H1": 0.13, "H2": 0.07, "H3": 0.11, "H4": 0.12}, "mean_basin_volumes_Å3": {"Fe": 11.1, "C": 10.6, "O": 16.4, "N": 10.5, "H": 6.1, "S": 24.7}}, "structure": {"cell": {"a": 6.471, "b": 8.079, "c": 9.381, "alpha": 74.91, "beta": 72.03, "gamma": 78.02}, "sites": [["Fe", "2i", 0.0795, 0.1519, 0.471], ["C", "2i", 0.2475, 0.2967, 0.8864], ["C", "2i", 0.2645, 0.1262, 0.8757], ["C", "2i", 0.3439, 0.8879, 0.2312], ["C", "2i", 0.3556, 0.719, 0.2168], ["C", "2i", 0.4397, 0.37, 0.84], ["C", "2i", 0.4664, 0.0334, 0.8176], ["O", "2i", 0.1733, 0.5227, 0.5782], ["O", "2i", 0.2484, 0.6381, 0.8753], ["O", "2i", 0.3988, 0.3991, 0.1648], ["O", "2i", 0.4962, 0.2102, 0.4596], ["N", "2i", 0.083, 0.6638, 0.5601], ["N", "2i", 0.331, 0.1667, 0.4694], ["N", "2i", 0.4284, 0.5485, 0.8508], ["H", "2i", 0.0915, 0.3703, 0.9313], ["H", "2i", 0.1186, 0.064, 0.9117], ["H", "2i", 0.2107, 0.6558, 0.2506], ["H", "2i", 0.4764, 0.8998, 0.8116], ["S", "2i", 0.0807, 0.0047, 0.299]], "relaxed_in": "r²SCAN+rVV10", "starting_structure": "a measured one from the Crystallography Open Database"}, "ground_state": {"method": "r²SCAN+rVV10", "program": "our DFT code", "energy_above_hull_meV_per_atom": 565, "magnetic_order": "antiferromagnetic"}, "notes_on_the_results": {"notes": ["The remaining notes are on the crystal's structure and ground state.", "Its volume ends 6% smaller than in the measured structure from which it began. The calculation leaves out thermal and zero-point expansion."]}, "run_times": {"this_property": ["Our DFT code, r²SCAN+rVV10 single point with Bader charges (38 atoms, 96 k-points, spin-polarised): 4.3 min on 16 vCPUs (AMD EPYC)."]}}